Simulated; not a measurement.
{"formula": "Ag4P2S7", "space_group": "C2/c", "property": "point defect", "of": {"defect": "interstitial Li"}, "method": {"name": "r²SCAN supercell at one k-point, searched from several starting structures in PBEsol, corrected for its size, and set against HSE06's band edges", "program": "VASP 6.6.1, with our DFT code for the band edges and the permittivity, and pydefect 0.10.1 for the correction"}, "notes": ["Charges from +1 to −1 were calculated, in a supercell of 78 atoms whose images lie 10.9 Å apart. There, at one mean-value k-point, away from Γ, VASP relaxed seven defect structures with PBEsol, and then, with r²SCAN, the best at each charge that the defect held. A relaxation stops, often at its first step in the second functional, once it is predicted to gain under 4 meV more in the first or 8 meV in the second, and that gain is counted. One that runs out of steps may have up to 50 meV left. The size correction (after Kumagai and Oba) uses a static permittivity of 8.6 to 11.7 by axis.", "Only its likeliest places were calculated, so a lower one may have been missed. Only the nearest neighbours are listed, so longer bonds may be left out. HSE06 often makes so wide a gap too narrow, by a few tenths of an eV or, in the widest, by over 2 eV, so levels may lie further from one edge or both than is given, and one just inside the true gap may be missed. The edges' error also passes into the formation energies of charged states, and of those with a shallow or localised carrier.", "The remaining notes are on the crystal's structure and ground state.", "r²SCAN puts Cu's and Ag's filled d levels too high, so such a compound's gap is typically 0.6 to 1.1 eV too narrow, and can close."], "caution": "Some of these results are doubtful; see the notes after them.", "structure": {"cell": {"a": 10.881, "b": 6.547, "c": 16.333, "beta": 106.73}, "sites": [["Ag", "8f", 0.0394, 0.2153, 0.0538], ["Ag", "8f", 0.2421, 0.2084, 0.662], ["P", "8f", 0.1088, 0.1779, 0.8567], ["S", "4e", 0, -0.0024, 0.25], ["S", "8f", 0.0047, 0.3654, 0.5993], ["S", "8f", 0.1731, 0.064, 0.4359], ["S", "8f", 0.2439, 0.1786, 0.1766]], "relaxed_in": "r²SCAN", "starting_structure": "a measured one from the Crystallography Open Database"}, "values": {"host_band_gap_eV": 2.9, "stable_charges": [1], "further_charges_may_be_stable": true, "transition_levels": [], "formation_energy_with_fermi_level_at_valence_band_top_eV": {"+1": 0.04}, "formation_energy_with_fermi_level_in_mid_gap_eV": 1.49, "growth_for_these_energies": {"favours_the_defect": "most", "chemical_potentials_from_elements_at_0_K_eV": {"Li": -2.63}, "in_equilibrium_with": ["solid Ag₃PS₄ from the Materials Project", "solid Ag₂PS₃ from the Materials Project", "solid Li₄P₂S₆"]}}, "ground_state": {"method": "r²SCAN", "program": "our DFT code", "energy_above_hull_meV_per_atom": 0, "magnetic_order": "none"}, "notes_on_the_results": {"notes": ["Aligned by the mean electrostatic potential, HSE06's valence-band top lies 0.48 eV below r²SCAN's, and its conduction-band bottom 0.23 eV above r²SCAN's, whose gap is 2.19 eV with the supercell's settings. Unless it is said below, a deep level stays put while those edges move, so its depth changes by that edge's shift.", "At a charge of +1, it has 4 S at 2.35 to 2.59 Å, 1 Ag at 2.73 Å and 1 P at 2.83 Å. At a charge of −1, it has 3 S at 2.45 to 2.89 Å and 1 P at 2.88 Å.", "From its element at 0 K, whatever else that would form, it costs 2.63 eV less.", "At a charge of −1 the defect has more electrons than its kind usually holds. The extra electrons may be trapped on the host's atoms beside it, and no run shows whether they would be lower if trapped far away.", "These further numbers aren't settled. A state at a charge of 0 isn't counted, since a carrier might trap itself more deeply. If it is counted, then by r²SCAN's own states, at +1, 0 and −1, the metastable (+1/0) lies 0.53 eV below the conduction-band bottom. At a charge of 0 the search for a trapped electron found one that is bound by 0.92 eV, but only 22% of it lies on its leading atom. The distortion that traps the electron costs 0.97 eV, so that its light would peak at 1.01 eV.", "A charge more negative than 0 would be unusual for this defect, and isn't counted. Whether a charge more negative than +1 is stable isn't known, since that turns on an energy that this method can't give.", "These numbers aren't settled, and are only for information. With the Fermi level at the valence-band top, the formation energy came out at 4.36 eV at a charge of −1. Counted from the valence-band top, the runs put the level (+1/−1) at 2.16 eV."], "on_the_method": {"known_error": "This sort of defect wasn't checked systematically, but donors' levels deeper than 0.1 eV were 0.4 eV from measured ones on average, and anion vacancies' 0.6 eV; formation energies were 0.5 eV off for Schottky and Frenkel pairs, nearly all in halides, and a like calculation of neutral oxygen vacancies was 0.8 eV off."}}, "run_times": {"this_property": ["Our DFT code, r²SCAN single point (26 atoms, 15 k-points): 15 s on 4 vCPUs (AMD EPYC).", "Our DFT code, HSE06 single point with band energies (26 atoms, 15 k-points, bands at 2 k-points): 4.5 min on 16 vCPUs (AMD EPYC).", "Our DFT code, r²SCAN single point with band energies (26 atoms, 36 k-points, bands at 4 k-points): 11 s on 16 vCPUs (AMD EPYC).", "Our DFT code, r²SCAN DFPT Γ-point phonons, permittivity and Born charges with their ground state (26 atoms, 32 k-points, further k-points of its own for the field's response): 2.5 min on 16 vCPUs (AMD EPYC).", "pydefect, finite-size charge corrections, 15 runs: 2 to 4 s each on 4 vCPUs, summing to 40 s.", "Its runs, timed or not, include those on the perfect crystal, and any on an element, but not those behind its hull of competing phases."]}}